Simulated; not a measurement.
{"formula": "NaMgSb", "space_group": "P4/nmm", "property": "Seebeck coefficient against doping and temperature", "of": {"carriers": "holes"}, "method": {"name": "Boltzmann equation at a constant relaxation time, on r²SCAN's bands with spin–orbit coupling and without rVV10", "program": "The DFT code and BoltzTraP2 26.3.1", "known_error": "In our only tests with gaps over 1 eV in r²SCAN, on three oxides and TiCoSb, whose gaps reach 2.2 eV, it fell short of all 14 measured coefficients, typically by a third."}, "notes": ["Each mass is that of one parabolic band with as many holes and the same conductivity or Seebeck coefficient.", "The values without an axis are for grains of all orientations side by side.", "While one sign of carrier conducts, the coefficient depends on how the relaxation time changes with energy, and not on its length. The second set of values has scattering in proportion to the density of states, which in doped crystals missed measurements by more, nearly always falling short, and sometimes had the wrong sign.", "Doping only moves the Fermi level in the static crystal's bands, which is crude at 10²¹ per cm³. Phonon drag and polarons are left out, and whether the crystal can be so doped or so heated isn't calculated.", "The remaining notes are on the crystal's structure and ground state.", "The gap in r²SCAN+rVV10 is typically 20 to 30% too narrow, by our tests.", "With spin–orbit coupling a gap in r²SCAN+rVV10 is usually too narrow, so it needn't be nearer the real one than the gap without."], "structure": {"origin_choice": 2, "cell": {"a": 4.624, "c": 7.598}, "sites": [["Na", "2c", 0.25, 0.25, 0.3586], ["Mg", "2a", 0.75, 0.25, 0], ["Sb", "2c", 0.25, 0.25, 0.7736]], "relaxed_in": "r²SCAN+rVV10", "starting_structure": "a measured one from the Crystallography Open Database"}, "values": {"net_doping_per_cm3": [1e+18, 1e+19, 1e+20, 1e+21], "seebeck_coefficient_microvolt_per_K": {"300 K": [436, 257, 148, 58], "600 K": [616, 421, 246, 104], "900 K": [691, 497, 306, 136]}, "seebeck_coefficient_with_scattering_by_density_of_states_microvolt_per_K": {"300 K": [328, 142, 32, 25], "600 K": [468, 274, 115, 60], "900 K": [559, 366, 188, 87]}, "seebeck_coefficient_by_axis_microvolt_per_K": {"a": {"300 K": [434, 255, 148, 61], "600 K": [618, 423, 249, 109], "900 K": [696, 501, 310, 140]}, "c": {"300 K": [457, 276, 149, 28], "600 K": [603, 407, 224, 58], "900 K": [649, 462, 268, 88]}}, "conductivity_over_relaxation_time_1e18_per_ohm_m_s": {"300 K": [0.056, 0.52, 4.2, 34], "600 K": [0.042, 0.41, 3.9, 33], "900 K": [0.037, 0.36, 3.5, 32]}, "conductivity_over_relaxation_time_by_axis_1e18_per_ohm_m_s": {"a": {"300 K": [0.075, 0.7, 5.5, 46], "600 K": [0.055, 0.55, 5.2, 46], "900 K": [0.049, 0.49, 4.8, 44]}, "c": {"300 K": [0.018, 0.17, 1.5, 9.9], "600 K": [0.014, 0.14, 1.3, 8.3], "900 K": [0.011, 0.11, 1.0, 7.1]}}, "undoped_seebeck_coefficient_microvolt_per_K": {"600 K": -210, "900 K": -190}, "undoped_seebeck_coefficient_with_scattering_by_density_of_states_microvolt_per_K": {"600 K": 10, "900 K": -212}, "undoped_seebeck_coefficient_by_axis_microvolt_per_K": {"a": {"600 K": -51, "900 K": -82}, "c": {"600 K": -763, "900 K": -588}}, "undoped_conductivity_over_relaxation_time_1e18_per_ohm_m_s": {"600 K": 2.4e-05, "900 K": 0.0033}, "undoped_conductivity_over_relaxation_time_by_axis_1e18_per_ohm_m_s": {"a": {"600 K": 2.8e-05, "900 K": 0.0039}, "c": {"600 K": 1.6e-05, "900 K": 0.0021}}, "undoped_carriers_of_each_sign_per_cm3": {"600 K": 240000000000000.0, "900 K": 3.6e+16}, "fermi_level_below_the_valence_band_top_eV": {"300 K": [-0.06, 0.01, 0.1, 0.26], "600 K": [-0.2, -0.08, 0.05, 0.24], "900 K": [-0.39, -0.21, -0.02, 0.22]}, "conductivity_mass_in_electron_masses": {"300 K": [0.5, 0.54, 0.67, 0.82], "600 K": [0.68, 0.69, 0.73, 0.85], "900 K": [0.77, 0.78, 0.79, 0.89]}, "seebeck_mass_in_electron_masses": {"300 K": [0.64, 0.72, 1.3, 2.0], "600 K": [1.3, 1.3, 1.5, 1.9], "900 K": [1.6, 1.6, 1.7, 1.8]}, "highest_power_factor_over_relaxation_time_1e10_W_per_m_K2_s": {"300 K": 12, "600 K": 37, "900 K": 60}, "doping_at_that_power_factor_per_cm3": {"300 K": 4e+20, "600 K": 7e+20, "900 K": 8e+20}, "seebeck_coefficient_at_that_power_factor_microvolt_per_K": {"300 K": 95, "600 K": 124, "900 K": 150}, "with_a_coefficient_of_at_least_100_microvolt_per_K": {"highest_power_factor_over_relaxation_time_1e10_W_per_m_K2_s": {"300 K": 12}, "doping_at_that_power_factor_per_cm3": {"300 K": 3e+20}, "seebeck_coefficient_at_that_power_factor_microvolt_per_K": {"300 K": 102}}, "gap_of_these_bands_eV": 1.3}, "ground_state": {"method": "r²SCAN+rVV10", "program": "dft", "energy_above_hull_meV_per_atom": 0, "magnetic_order": "none"}, "notes_on_the_results": {"notes": ["The bands have a gap of 1.30 eV, against a gap of 1.49 eV without spin–orbit coupling.", "Within 0.3 eV of their top, the valence bands have maxima at Γ (one valley) and at Γ (one valley, 0.22 eV lower).", "The sums count the calculated bands' states within 1.2 eV of the band edges, with BoltzTraP2's limit on the Fermi function's argument (fd._FD_XMAX) set to 60. For the second set, our script finds the mean squared velocity at each energy in bins of 0.005 meV, on up to eight randomly shifted k-meshes.", "BoltzTraP2 interpolated the bands from 305 k-points that symmetry leaves distinct, and misses further points near the edges by about 1 meV. As a check, the sums were repeated with those further points in the interpolation, with other random shifts. That changes the given tables of Seebeck coefficients and conductivities by 7% or less, with a coefficient's size taken as at least 86 μV/K and at most 500.", "The undoped values hang on the gap, and the coefficient above all on the assumption that electrons and holes have the same relaxation time. At 600 K the two sets disagree even in its sign, so the bands alone don't settle it. At 600 and 900 K they hold only for a perfect crystal, since a real one's defects can outnumber so few carriers. At 300 K so few carriers cross the gap that they aren't given.", "The highest power factor is sought among the dopings of 10¹⁷ to 10²¹ per cm³ that give the coefficient the carriers' own sign, and leave the Fermi level within 0.5 eV of the gap. At 300 K its coefficient is under 100 μV/K in size, so the carriers' own conduction of heat would leave a poor thermoelectric."]}, "run_times": {"this_property": ["r²SCAN single point, 2 runs (6 atoms): 4 s (75 k-points) and 7 s (256 k-points) on 4 vCPUs (AMD EPYC).", "r²SCAN single point with band energies, 4 runs (6 atoms, 75 k-points): from 5 s (bands at 23 k-points) to 7 s (bands at 33 k-points) on 4 vCPUs (AMD EPYC), summing to 24 s.", "r²SCAN+SOC single point with band energies, 3 runs (6 atoms, 75 k-points): from 8 s (bands at 129 k-points) to 17 s (bands at 154 k-points) on 16 vCPUs, summing to 34 s.", "r²SCAN+SOC single point with band energies (6 atoms, 75 k-points, bands at 15 k-points): 13 s on 4 vCPUs (Intel Xeon).", "BoltzTraP2, band interpolation and Boltzmann transport, 2 runs (6 atoms, 8 bands): 23 s (305 irreducible k-points) and 25 s (337 irreducible k-points) on 4 vCPUs (AMD EPYC).", "BoltzTraP2, band interpolation and search for valleys (6 atoms, 8 bands, 305 irreducible k-points): 10 s on 4 vCPUs (AMD EPYC).", "Together these used 16 vCPU-minutes."]}}